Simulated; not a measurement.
{"formula": "FeTaNb2Se10", "space_group": "Pm", "property": "electric field gradients and quadrupole couplings", "method": {"name": "r²SCAN+rVV10", "program": "dft", "known_error": "In our tests on 74 crystals, none a known magnet or with a U, 83 quadrupole couplings lay typically 10% from the measured ones, but small ones can be far off, and in four salts with nearly degenerate d orbitals Fe's Mössbauer splittings were mostly 1.6 to 3 times too large."}, "notes": ["The gradients are for atoms at rest. Vzz is the tensor's principal value of largest size. A coupling is the size of eQVzz/h, for the isotope's tabulated quadrupole moment Q (Stone, IAEA, INDC(NDS)-0833, 2021). A site's number counts its element's sites in the structure's order.", "Spin–orbit coupling is left out, which can move the gradients at and beside Ta. In our tests it moved some heavy elements' by next to nothing, and Bi's in Bi₂Se₃ by over half.", "The gradients are those of the magnetic state, whose order, uneven filling of the orbitals or slight distortion can give a site a gradient or an asymmetry that the structure's symmetry forbids. Where it makes a site's atoms differ, the largest is given. An NQR line leaves out the hyperfine field of that order, which would split it.", "The remaining notes are on the crystal's structure and ground state.", "Without a U, r²SCAN+rVV10 can turn an insulating sulfide or selenide with moments into a metal, as r²SCAN did GaV₄S₈ in our tests, though most such metals had no gap in HSE06 either.", "r²SCAN+rVV10 can give a metal moments that are too large, or that the real one lacks, and can choose the wrong order."], "caution": "Some of these results are doubtful; see the notes after them.", "values": {"sites": {"Fe": {"Vzz_1e21_V_per_m2": -6.58, "asymmetry": 0.49}, "Ta": {"Vzz_1e21_V_per_m2": -11.2, "asymmetry": 0.4, "isotope": "181Ta", "quadrupole_coupling_size_MHz": 858, "highest_NQR_line_MHz": 181}, "Nb1": {"Vzz_1e21_V_per_m2": 2.91, "asymmetry": 0.47, "Vzz_axis": "along b", "isotope": "93Nb", "quadrupole_coupling_size_MHz": 22.5, "highest_NQR_line_MHz": 3.68}, "Nb2": {"Vzz_1e21_V_per_m2": -2.16, "asymmetry": 0.86, "Vzz_axis": "at 42° to its shortest bond (to Se)", "isotope": "93Nb", "quadrupole_coupling_size_MHz": 16.7, "highest_NQR_line_MHz": 2.61}, "Se1": {"Vzz_1e21_V_per_m2": -7.32, "asymmetry": 0.52}, "Se2": {"Vzz_1e21_V_per_m2": 7.23, "asymmetry": 0.85}, "Se3": {"Vzz_1e21_V_per_m2": 38.5, "asymmetry": 0.07}, "Se4": {"Vzz_1e21_V_per_m2": 37.0, "asymmetry": 0.06}, "Se5": {"Vzz_1e21_V_per_m2": 7.41, "asymmetry": 0.07}, "Se6": {"Vzz_1e21_V_per_m2": 3.81, "asymmetry": 0.65}, "Se7": {"Vzz_1e21_V_per_m2": -11.5, "asymmetry": 0.03}, "Se8": {"Vzz_1e21_V_per_m2": 38.2, "asymmetry": 0.07}, "Se9": {"Vzz_1e21_V_per_m2": 40.0, "asymmetry": 0.02}, "Se10": {"Vzz_1e21_V_per_m2": -10.3, "asymmetry": 0.65}}}, "structure": {"cell": {"a": 9.218, "b": 3.503, "c": 10.546, "beta": 114.74}, "sites": [["Fe", "1a", 0, 0, 0], ["Ta", "1b", 0.0906, 0.5, 0.8245], ["Nb", "1a", 0.2738, 0, 0.5553], ["Nb", "1b", 0.8328, 0.5, 0.279], ["Se", "1a", 0.048, 0, 0.2859], ["Se", "1a", 0.3046, 0, 0.8248], ["Se", "1a", 0.6013, 0, 0.1503], ["Se", "1a", 0.7081, 0, 0.3962], ["Se", "1a", 0.8706, 0, 0.7367], ["Se", "1b", 0.0586, 0.5, 0.5509], ["Se", "1b", 0.2084, 0.5, 0.0813], ["Se", "1b", 0.3902, 0.5, 0.4326], ["Se", "1b", 0.5096, 0.5, 0.6772], ["Se", "1b", 0.8074, 0.5, 1.0088]], "relaxed_in": "r²SCAN+rVV10", "starting_structure": "a calculated one from the Materials Project"}, "ground_state": {"method": "r²SCAN+rVV10", "program": "dft", "energy_above_hull_meV_per_atom": 15, "magnetic_order": "ferromagnetic", "kind_of_order_is_decided_in_this_method": false}, "notes_on_the_results": {"notes": ["By Löwdin's projections, Nb1's d orbitals hold 4.06 electrons, and dxy + dx²−y² − (dxz + dyz)/2 − dz² is +0.06, with z along the axis of Vzz; Nb2's d orbitals hold 4.05 electrons, and dxy + dx²−y² − (dxz + dyz)/2 − dz² is 0.00, with z along the axis of Vzz. These counts move charge from anions to cations, so they compare only between sites with like neighbours, and to about 0.03 electron. A positive imbalance makes Vzz more positive, but uneven p orbitals, which aren't counted, often outweigh it.", "At Fe, Ta, Se1, Se2, Se3, Se4, Se5, Se6, Se7, Se8, Se9 and Se10, a coarser mesh of k-points may change the gradient by up to a quarter, or by 0.04 × 10²¹ V/m² where it is small.", "Where the asymmetry is near 1, Vzz's sign and axis say little.", "The remaining notes are on the crystal's structure and ground state.", "The magnetic order is undecided, since the lowest states are too close to rank with confidence."]}, "run_times": {"this_property": ["r²SCAN+rVV10 single point with electric field gradients, 2 runs (14 atoms, spin-polarised): 2.7 min (280 k-points) and 5.8 min (600 k-points) on 16 vCPUs (AMD EPYC).", "r²SCAN+rVV10 single point (14 atoms, 280 k-points, spin-polarised): 2.8 min on 16 vCPUs (AMD EPYC).", "Together these used 3.0 vCPU-hours."]}}